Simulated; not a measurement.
{"formula": "Rb2LiAgF6", "space_group": "Fm-3m", "property": "electric field gradients and quadrupole couplings", "method": {"name": "r²SCAN", "program": "dft", "known_error": "In our tests on 74 crystals, none a known magnet or with a U, 83 quadrupole couplings lay typically 10% from the measured ones, but small ones can be far off, and in four salts with nearly degenerate d orbitals Fe's Mössbauer splittings were mostly 1.6 to 3 times too large."}, "notes": ["The gradients are for atoms at rest. Vzz is the tensor's principal value of largest size. A coupling is the size of eQVzz/h, for the isotope's tabulated quadrupole moment Q (Stone, IAEA, INDC(NDS)-0833, 2021).", "The gradients are those of the magnetic state, whose order, uneven filling of the orbitals or slight distortion can give a site a gradient or an asymmetry that the structure's symmetry forbids. Where it makes a site's atoms differ, the largest is given. An NQR line leaves out the hyperfine field of that order, which would split it.", "The remaining notes are on the crystal's structure and ground state.", "r²SCAN can choose the wrong magnetic order, or give one to a crystal that really has none."], "caution": "The crystal's structure or ground state is in some doubt; see the notes after the results.", "values": {"sites": {"Rb": {"Vzz_1e21_V_per_m2": -0.005, "asymmetry": 0.0, "isotope": "87Rb", "quadrupole_coupling_size_MHz": 0.017, "highest_NQR_line_MHz": 0.008}, "Li": {"Vzz_1e21_V_per_m2": 0.0}, "Ag": {"Vzz_1e21_V_per_m2": 0.014, "asymmetry": 0.0}, "F": {"Vzz_1e21_V_per_m2": 14.6, "asymmetry": 0.0, "Vzz_axis": "along ⟨100⟩ (along its bonds to Ag and Li)"}}}, "structure": {"cell": {"a": 8.337}, "sites": [["Rb", "8c", 0.25, 0.25, 0.25], ["Li", "4a", 0, 0, 0], ["Ag", "4b", 0.5, 0.5, 0.5], ["F", "24e", 0.2499, 0, 0]], "relaxed_in": "r²SCAN", "starting_structure": "a calculated one from the Alexandria database"}, "ground_state": {"method": "r²SCAN", "program": "dft", "energy_above_hull_meV_per_atom": 0, "magnetic_order": "antiferromagnetic"}, "notes_on_the_results": {"notes": ["Among the atoms of F, Vzz lies along 3 different directions.", "By Löwdin's projections, F's p orbital along the axis of Vzz holds 1.76 electrons, and the two across it 1.97 each on average. These counts move charge from anions to cations, so they compare only between sites with like neighbours, and to about 0.03 electron. In our tests such counts followed large changes of a gradient, but not always those of about 10%.", "The remaining notes are on the crystal's structure and ground state.", "Without a U, the gap in r²SCAN of a compound with moments on an open d shell can be several times too narrow."]}, "run_times": {"this_property": ["r²SCAN single point with electric field gradients (20 atoms, 216 k-points, spin-polarised): 26 s on 16 vCPUs (Intel Xeon).", "r²SCAN single point (20 atoms, 216 k-points, spin-polarised): 29 s on 16 vCPUs (AMD EPYC).", "Together these used 15 vCPU-minutes."]}}